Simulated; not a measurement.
{"formula": "Be2TeSe", "space_group": "I-42d", "property": "point defect", "of": {"defect": "interstitial Se"}, "method": {"name": "HSE06 supercell at one k-point, with the atoms held where r²SCAN left them after a search in PBEsol, and corrected for its size", "program": "VASP 6.6.1, with our DFT code for the band gap and the permittivities, and pydefect 0.10.1 for the correction"}, "notes": ["Only its likeliest places were calculated, so a lower one may have been missed. Only the nearest neighbours are listed, so longer bonds may be left out.", "The remaining notes are on the crystal's structure and ground state.", "The gap in r²SCAN is typically 20 to 30% too narrow, by our tests.", "With spin–orbit coupling a gap in r²SCAN is usually too narrow, so it needn't be nearer the real one than the gap without."], "caution": "Some of these results are doubtful; see the notes after them.", "values": {"host_band_gap_eV": 2.95, "stable_charges": [2, 0, -2], "further_charges_may_be_stable": true, "transition_levels": [{"charges": "+2/0", "above_valence_band_eV": 0.18, "below_conduction_band_eV": 2.77}, {"charges": "0/-2", "above_valence_band_eV": 2.81, "below_conduction_band_eV": 0.15}]}, "structure": {"cell": {"a": 5.412, "c": 10.811}, "sites": [["Be", "8d", 0.2779, 0.25, 0.125], ["Te", "4a", 0, 0, 0], ["Se", "4b", 0, 0, 0.5]], "relaxed_in": "r²SCAN", "starting_structure": "a calculated one from the Alexandria database"}, "ground_state": {"method": "r²SCAN", "program": "our DFT code", "energy_above_hull_meV_per_atom": 28, "magnetic_order": "none"}, "notes_on_the_results": {"notes": ["Charges from +2 to −2 were calculated, in a supercell of 48 atoms whose images lie 10.1 Å apart. There, at one mean-value k-point, away from Γ, VASP relaxed 17 defect structures with PBEsol, and then, with r²SCAN, the best at each charge that the defect held. A relaxation stops, often at its first step in the second functional, once it is predicted to gain under 4 meV more in the first or 8 meV in the second, and that gain is counted. One that runs out of steps may have up to 50 meV left. The size correction (after Kumagai and Oba) uses a static permittivity of 8.0.", "VASP then ran HSE06 on six of the defect's structures and on the perfect cell, with the atoms held. Those are the states that were stable in r²SCAN or might become so, and the hybrid hasn't tested any other charge. The valence-band top is the perfect cell's highest level, moved by r²SCAN's step from its k-point to the true top, and the gap of 3.0 eV is HSE06's by our DFT code. These values leave out spin–orbit coupling, which narrows the ground state's gap by 0.19 eV.", "As the Fermi level rises through the gap, the defect's charge goes from +2 to 0, then −2. (+2/0) lies 0.18 eV above the valence-band top and 2.77 eV below the conduction-band bottom. It takes more than one electron at once, but there the charge +1 lies 0.06 eV higher, so near that a negative U isn't shown. (0/−2) lies 2.81 eV above the valence-band top and 0.15 eV below the conduction-band bottom. It takes more than one electron at once (negative U), and there the charge −1 lies 0.18 eV higher.", "Counting from the valence-band top, the study from r²SCAN's energies, in the same gap, has (+2/0) at 0.21 eV; (0/−2) at 2.82 eV.", "At a charge of −2, it has 3 Be at 2.09 to 2.16 Å, and 2 Se atoms have moved 0.6 to 0.8 Å away from it. At a charge of 0, it has 2 Be at 2.12 to 2.17 Å and 1 Se at 2.26 Å, and one Se atom has moved 1.2 Å away from it. At a charge of +2, it has 1 Be at 2.09 Å, and one Be atom has moved 0.9 Å away from it.", "That near the valence-band top, and at so high a charge, (+2/0) may not lie in the gap at all, given the error of the correction for the cell's size. That near the conduction-band bottom, and at so high a charge, (0/−2) may not lie in the gap at all, given the error of the correction for the cell's size.", "HSE06 often makes so wide a gap too narrow, by a few tenths of an eV or, in the widest, by over 2 eV, so levels may lie further from one edge or both than is given, and one just inside the true gap may be missed."], "on_the_method": {"known_error": "This sort of defect wasn't checked systematically, but donors' levels deeper than 0.1 eV were 0.3 eV from measured ones on average, and anion vacancies' 0.5 eV."}}, "run_times": {"this_property": ["Our DFT code, r²SCAN single point (8 atoms, 75 k-points): 6 s on 4 vCPUs (Intel Xeon Platinum 8375C).", "Our DFT code, HSE06 single point with band energies (8 atoms, 75 k-points, bands at 1 k-point): 41 s on 16 vCPUs (AMD EPYC).", "Our DFT code, r²SCAN single point with band energies (8 atoms, 147 k-points, bands at 4 k-points): 9 s on 4 vCPUs (AMD EPYC).", "Our DFT code, r²SCAN DFPT Γ-point phonons, permittivity and Born charges with their ground state (8 atoms, 5×5×5 k-mesh, further k-points of its own for the field's response): 16 s on 16 vCPUs (AMD EPYC).", "pydefect, finite-size charge corrections, 28 runs: 2 to 6 s each on 4 vCPUs (AMD EPYC), summing to 80 s.", "Its runs, timed or not, include those on the perfect crystal, and the semilocal search for the defect's structures."]}}